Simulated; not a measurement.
{"formula": "SrSF", "space_group": "Cmce", "property": "dielectric response", "method": {"name": "r²SCAN perturbation theory, at 0 K", "program": "dft", "known_error": "In our tests against measurements, in r²SCAN, electronic permittivities of main-group and closed-shell compounds were typically 4% too high (65 crystals), and static ones under 20 were 4% off (85, mostly measured at room temperature)."}, "notes": ["The indices and the reflectance, at normal incidence, hold well below the gap and above the vibrations, and the polarisability is by Clausius and Mossotti's relation. A single permittivity is a mean over directions, and the single index and the reflectance follow from the mean electronic permittivity. The principal indices are listed lowest first, and the birefringence is their spread.", "Tensors have x along a and y in the plane of a and b, and a Born tensor is that of the atom at its site's listed position, with a row for each direction of the field.", "The listed frequencies are harmonic, at Γ and transverse, with each degenerate set given once. Stability away from Γ wasn't calculated.", "The remaining notes are on the crystal's structure and ground state.", "The gap in r²SCAN is typically 20 to 30% too narrow, by our tests."], "structure": {"cell": {"a": 13.201, "b": 6.047, "c": 6.042}, "sites": [["Sr", "8d", 0.1489, 0, 0], ["S", "8f", 0, 0.1234, 0.3766], ["F", "8e", 0.25, 0.2573, 0.25]], "relaxed_in": "r²SCAN", "starting_structure": "a calculated one from the Alexandria database"}, "values": {"static_permittivity": 8.47, "electronic_permittivity": 3.62, "ionic_permittivity": 4.85, "refractive_index": 1.9, "principal_refractive_indices": [1.712, 1.99, 1.992], "birefringence": 0.28, "reflectance_below_the_gap": 0.097, "electronic_polarisability_Å3_per_formula_unit": 6.71, "static_permittivity_tensor": [[8.28, 0, 0], [0, 8.52, 0], [0, 0, 8.61]], "electronic_permittivity_tensor": [[2.93, 0, 0], [0, 3.96, 0], [0, 0, 3.97]], "born_charges_e": [{"site": "Sr", "mean": 2.5, "tensor": [[2.58, 0, 0], [0, 2.46, -0.21], [0, 0.14, 2.46]]}, {"site": "S", "mean": -1.13, "tensor": [[-1.01, 0, 0], [0, -1.19, -0.45], [0, -0.45, -1.19]]}, {"site": "F", "mean": -1.37, "tensor": [[-1.58, 0, 0.06], [0, -1.27, 0], [0.1, 0, -1.27]]}], "infrared_active_frequencies_cm-1": [117, 122, 125, 166, 168, 184, 194, 197, 198, 218, 242, 276], "permittivity_that_each_adds": [0.15, 0.46, 0.28, 1.45, 0.0, 0.01, 0.54, 0.25, 0.15, 0.91, 0.33, 0.32], "other_optical_frequencies_cm-1": [94, 109, 113, 117, 118, 156, 159, 167, 178, 182, 195, 201, 214, 226, 247, 268, 277, 300, 306, 481, 494], "highest_polar_longitudinal_frequency_cm-1": 348}, "ground_state": {"method": "r²SCAN", "program": "dft", "energy_above_hull_meV_per_atom": 13, "magnetic_order": "none"}, "notes_on_the_results": {"notes": ["Of the 4.85 that the ions add to the mean permittivity, 1.45 comes from the vibration at 166 cm⁻¹ (kinetic energy 54% S, 33% Sr and 13% F), 0.91 from that at 218 cm⁻¹ (73% F and 26% Sr) and 0.54 from that at 194 cm⁻¹ (67% S, 23% F and 10% Sr). The lowest vibration that adds 0.1 or more is at 117 cm⁻¹ (48% Sr and 46% S), and adds 0.15. The polar vibrations' mean frequency, weighted by what each adds and taken over inverse squares, is 171 cm⁻¹.", "The lowest optical vibration's kinetic energy is 53% Sr and 45% S, and the highest one's 100% S.", "The structure's symmetry forbids piezoelectricity."]}, "run_times": {"this_property": ["r²SCAN DFPT Γ-point phonons, permittivity and Born charges with their ground state (12 atoms, 64 k-points, further k-points of its own for the field's response): 41 s on 16 vCPUs (AMD EPYC)."]}}